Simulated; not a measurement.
{"formula": "Rb4AuHCl2", "space_group": "P2/m", "property": "orbital make-up of the electronic states", "method": {"name": "r²SCAN+rVV10, with Löwdin's projections of the states", "program": "our DFT code", "known_error": "In our tests on 61 crystals, our DFT code and VASP agreed within 0.05 eV on a centre and 1 point on a share nine times in ten, but another choice of orbitals often changes a share by 10 to 60% of itself, and typically moves a centre by 0.1 eV, or by 0.3 for an early metal's d and 0.7 for a metal's p."}, "notes": ["Our DFT code projects the states on free atoms' orbitals, made orthogonal by Löwdin's method, and our own script averages over energy, so counts and shares are approximate.", "A shell's centre is the mean energy of the middle 80% of its filled states, over all its element's atoms, and its marks are the means around their 10% and 90% points. Its count includes its share of the bonds, so a formally empty shell has one too.", "Energies are from the valence-band top, and states are counted down to −12 eV, or −17 for Rb 4p and Cl 3p. A shell may have gaps between its marks, so its centre is a mean and needn't be a level. Weight in a distant band can pull a mark far out, and the centre too.", "The shares of the highest filled and the lowest empty state are means over any states that are degenerate with them. Those within 0.3 eV can differ, since a flatter band nearby can outweigh that state.", "These states are calculated without spin–orbit coupling, which would split Au 5d and Rb 4p.", "The remaining notes are on the crystal's structure and ground state.", "In our tests on compounds of Rh, Ir, Pd, Pt or Au with oxygen or a halogen, the gap in r²SCAN+rVV10 was typically 30 to 50% narrower than HSE06's, which may itself be too wide."], "caution": "Some of these results are doubtful; see the notes after them.", "structure": {"cell": {"a": 8.026, "b": 4.597, "c": 8.03, "beta": 109.19}, "sites": [["Rb", "2m", 0.2437, 0, 0.7354], ["Rb", "2n", 0.2534, 0.5, 0.265], ["Au", "1a", 0, 0, 0], ["H", "1f", 0, 0.5, 0.5], ["Cl", "1e", 0.5, 0.5, 0], ["Cl", "1g", 0.5, 0, 0.5]], "relaxed_in": "r²SCAN+rVV10", "starting_structure": "a calculated one from the Alexandria database"}, "values": {"filled_shells": {"Rb 4p": {"electrons_per_atom": 6.0, "centre_eV": -10.41, "lower_mark_eV": -10.5, "upper_mark_eV": -10.3}, "Au 5d": {"electrons_per_atom": 10.0, "centre_eV": -1.91, "lower_mark_eV": -2.0, "upper_mark_eV": -1.8}, "H 1s": {"electrons_per_atom": 1.6, "centre_eV": -0.11, "lower_mark_eV": -0.3, "upper_mark_eV": 0.0}, "Cl 3p": {"electrons_per_atom": 5.8, "centre_eV": -2.55, "lower_mark_eV": -2.9, "upper_mark_eV": -2.2}}, "shares_within_0.3_eV_of_the_valence_band_top_percent": {"H 1s": 77, "Cl 3p": 1, "the rest": 21}, "shares_within_0.3_eV_of_the_conduction_band_bottom_percent": {"Cl 3p": 2, "H 1s": 1, "the rest": 97}, "shares_of_the_highest_filled_state_percent": {"H 1s": 88, "Cl 3p": 1, "the rest": 11}, "shares_of_the_lowest_empty_state_percent": {"the rest": 100}}, "ground_state": {"method": "r²SCAN+rVV10", "program": "our DFT code", "energy_above_hull_meV_per_atom": 57, "magnetic_order": "none"}, "notes_on_the_results": {"notes": ["The highest energy at which Rb 4p holds most of the states is −10.25 eV, and the next band begins 7.25 eV above that.", "The rest of the states lies in shells that aren't named, such as most elements' outer s, or in no orbital, as between the atoms. At the conduction-band bottom it is so large that the named shells are a poor description. Most metals' empty p shells aren't projected on, so their neighbours' counts and shares take in part of that weight."]}, "run_times": {"this_property": ["Our DFT code, r²SCAN+rVV10 single point with density of states (8 atoms, 96 k-points, 768-point k-mesh for the density of states): 38 s on 16 vCPUs (Intel Xeon)."]}}